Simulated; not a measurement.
{"formula": "CaNiCuSi", "space_group": "R3m", "property": "orbital make-up of the electronic states", "method": {"name": "r²SCAN, with Löwdin's projections of the states", "program": "our DFT code", "known_error": "In our tests on 61 crystals, our DFT code and VASP agreed within 0.05 eV on a centre and 1 point on a share nine times in ten, but another choice of orbitals often changes a share by 10 to 60% of itself, and typically moves a centre by 0.1 eV, or by 0.3 for an early metal's d and 0.7 for a metal's p."}, "notes": ["Our DFT code projects the states on free atoms' orbitals, made orthogonal by Löwdin's method, and our own script averages over energy, so counts and shares are approximate.", "A shell's centre is the mean energy of the middle 80% of its filled states, over all its element's atoms, and its marks are the means around their 10% and 90% points. Its count includes its share of the bonds, so a formally empty shell has one too.", "Energies are from the Fermi level, and states are counted down to −12 eV, or −17 for Si 3p. A shell may have gaps between its marks, so its centre is a mean and needn't be a level. Weight in a distant band can pull a mark far out, and the centre too.", "Densities of states are of both spins, and are converged to about 5%, except beside narrow peaks and in dips. Those at the Fermi level are averaged over about 0.1 eV, so beside a steep edge they take in its tail.", "The rest of the states lies in shells that aren't named, such as most elements' outer s, or in no orbital, as between the atoms. Most metals' empty p shells aren't projected on, so their neighbours' counts and shares take in part of that weight.", "The empty d shell of Ca is projected on for the shares, and not for the counts.", "The d shell of Ca is wide enough to take in part of the neighbours' states, so its weight at the Fermi level can be too high."], "structure": {"cell": {"a": 4.015, "c": 14.891}, "sites": [["Ca", "3a", 0, 0, 0], ["Ni", "3a", 0, 0, 0.1906], ["Cu", "3a", 0, 0, 0.8078], ["Si", "3a", 0, 0, 0.5123]], "relaxed_in": "r²SCAN", "starting_structure": "a calculated one from the Alexandria database"}, "values": {"filled_shells": {"Ni 3d": {"electrons_per_atom": 9.0, "centre_eV": -2.0, "lower_mark_eV": -3.8, "upper_mark_eV": -1.0}, "Cu 3d": {"electrons_per_atom": 9.7, "centre_eV": -3.64, "lower_mark_eV": -4.7, "upper_mark_eV": -2.2}, "Si 3p": {"electrons_per_atom": 3.7, "centre_eV": -3.43, "lower_mark_eV": -5.9, "upper_mark_eV": -0.6}}, "states_at_the_fermi_level_per_eV_per_atom": 0.38, "mean_states_per_eV_per_atom_in_ranges_from_the_fermi_level": {"−1.5 to 0 eV": 0.63, "−0.3 to 0 eV": 0.44, "0 to 0.3 eV": 0.36, "0 to 1.5 eV": 0.43}, "shares_at_the_fermi_level_percent": {"Si 3p": 30, "Ni 3d": 29, "Ca 3d": 15, "Cu 3d": 7, "the rest": 19}, "states_at_the_fermi_level_per_eV_per_atom_of_its_element": {"Ca 3d": 0.22, "Ni 3d": 0.45, "Cu 3d": 0.11, "Si 3p": 0.45}}, "ground_state": {"method": "r²SCAN", "program": "our DFT code", "energy_above_hull_meV_per_atom": 17, "magnetic_order": "none"}, "notes_on_the_results": {"notes": ["Within 1.5 eV of the Fermi level the density of states, per eV and atom and averaged over about 0.1 eV, is highest (1.10) at the lower end of that range. Within 1.5 eV of the Fermi level it is lowest (0.28) at +0.45 eV."]}, "run_times": {"this_property": ["Our DFT code, r²SCAN single point with density of states, 2 runs (4 atoms, 11×11×11 k-mesh, 19×19×19 k-mesh for the density of states): 59 to 61 s each on 4 vCPUs (AMD EPYC).", "Of these, the runs added for the analysis of the shells (methods run: r²SCAN) used 3.9 vCPU-minutes.", "Of these, the runs added for the analysis of the Fermi level (methods run: r²SCAN) used 4.1 vCPU-minutes.", "A calculation may also rest on runs that weren't added for it."]}}